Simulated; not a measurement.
{"formula": "Na2PtS2", "space_group": "Cmc2_1", "property": "lattice thermal conductivity", "of": {"temperature_K": 600}, "method": {"name": "the phonons' Boltzmann equation with three-phonon, four-phonon and isotope scattering, and wave-like tunnelling between branches, on forces from r²SCAN", "program": "The DFT code, phono3py 4.13 and FourPhonon 1.3, with our own scripts for the force constants", "known_error": "In our tests near 300 K, some in PBEsol, crystals that were too anharmonic for this method or had imaginary modes came out at 0.3 to 4 times the measured value."}, "notes": ["The crystal is taken as perfectly ordered, and any mixing of its elements on one kind of site, as in a solid solution, would usually lower the conductivity, and greatly if their masses differ widely.", "An element's sites are numbered in the order in which the structure lists them.", "Wavevectors q are in the reciprocal axes of the conventional cell.", "The values leave out spin–orbit coupling.", "The remaining notes are on the crystal's structure and ground state.", "The gap in r²SCAN is typically 20 to 30% too narrow, by our tests."], "caution": "Some of these results are doubtful; see the notes after them.", "structure": {"cell": {"a": 3.56, "b": 10.368, "c": 10.844}, "sites": [["Na", "4a", 0, 0.0676, 0], ["Na", "4a", 0, 0.3282, 0.2156], ["Pt", "4a", 0, 0.3647, 0.8772], ["S", "4a", 0, 0.0506, 0.2593], ["S", "4a", 0, 0.2198, 0.4955]], "relaxed_in": "r²SCAN", "starting_structure": "a calculated one from the Materials Project"}, "values": {"conductivity_W_per_m_K": null}, "ground_state": {"method": "r²SCAN", "program": "dft", "energy_above_hull_meV_per_atom": 0, "magnetic_order": "none"}, "notes_on_the_results": {"notes": ["The conductivity isn't settled, since at 600 K the calculated widths of its phonons are on average 8.5% of their frequencies, and we trust this perturbation theory only up to 8%. Without four-phonon scattering, whose calculated rates are unsure once they are so high, the mean width would be 5.4%. The fitted force constants give no imaginary phonon.", "The solution itself came to 1.36 W/(m K), as a mean over directions. That and the figures below may be far off, and count as no values. In our tests, crystals that were too anharmonic mostly came out at 0.4 to 0.9 times their measured conductivities, but CuI at 4 times. The force constants were fitted to the forces in 142 randomly displaced supercells, with Born charges found by perturbation theory with r²SCAN.", "By direction, the solution came to 2.90 W/(m K) along a, 0.61 along b and 0.56 along c.", "The heat capacity is 2.03 MJ/(m³ K). In displacements as large as classical thermal motion's, the cubic forces are 30% of the harmonic ones. The strongest bonds set that figure, which says little of a loosely held atom. Over all the modes, most of which carry little heat, the phonons' widths are on average 8.5% of their frequencies, and would be 5.4% without four-phonon scattering. Four-phonon collisions make 24% of the scattering of those that carry the heat.", "Half of the heat is carried by phonons below 61 cm⁻¹, and nine tenths below 124, in a spectrum that reaches 357 and whose widest gap runs from 259 to 284. Half is carried by free paths of over 5.2 nm, in modes that hold 2.4% of the heat capacity. Half is carried by phonons that are faster than 2.2 km/s, and half by those that live longer than 2.2 ps. These medians follow whichever modes still carry the heat, so more scattering can raise them. Those figures are of the mean over directions. In the worst one, half of the heat is carried by modes that hold 0.26% of the heat capacity, and the carriers' velocities have a median component that way of 1.3 km/s, and their lifetimes a median of 4.4 ps. In the best, those are 2.2%, 2.3 km/s and 2.0 ps.", "By frequency, in steps of 20 cm⁻¹ from zero, the shares of the heat are 8, 24, 14, 24, 15, 4, 4 and 2%, with 5% above 160. By branch, counted from the lowest at each wavevector, the first 6 carry 12, 18, 21, 14, 11 and 9%, and the other 24 together 15%.", "These are the 8 modes with the largest shares of the heat on this mesh of 850 wavevectors, each with its number of equivalent wavevectors, its frequency, speed and lifetime, and their joint share: branch 3 at q = (1/17, 0, 0), ×2, 30 cm⁻¹, 5.5 km/s, 17 ps, 3.6%; branch 3 at q = (1/17, 0, 1/5), ×4, 33 cm⁻¹, 4.9 km/s, 6.5 ps, 2.1%; branch 2 at q = (1/17, 1/5, 1/5), ×8, 27 cm⁻¹, 2.5 km/s, 11 ps, 1.7%; branch 3 at q = (1/17, 1/5, 0), ×4, 34 cm⁻¹, 4.7 km/s, 5.4 ps, 1.7%; branch 4 at q = (2/17, 0, 0), ×2, 60 cm⁻¹, 5.3 km/s, 11 ps, 1.6%; branch 2 at q = (0, 0, 1/5), ×2, 12 cm⁻¹, 2.0 km/s, 41 ps, 1.4%; branch 2 at q = (0, 1/5, 0), ×2, 13 cm⁻¹, 1.9 km/s, 41 ps, 1.3%; branch 5 at q = (2/17, 1/5, 1/5), ×8, 62 cm⁻¹, 4.6 km/s, 2.6 ps, 1.1%. The modes nearest Γ also stand for the longer waves that the mesh misses, so their shares, and those of the lowest frequencies, depend on the mesh. The four-phonon rates are sampled at random, so the lifetime and share of a mode that is scattered mostly that way can be far off.", "It would be 36% higher without four-phonon scattering, the same with one isotope of each element, and 2% lower by relaxation times, which treat every collision as resisting the flow. Tunnelling between modes gives 16% of it, or 0.21 W/(m K), which is left out of the shares of the heat above. Our own correction for the longest sound waves, which phono3py's mesh samples poorly, gives 7% of the conductivity. In grains of 100 nm, whose walls scatter every phonon, it is 1.23 W/(m K), or 90% as much. That includes 0.22 W/(m K) of tunnelling, which was calculated again with the walls' scattering added to the modes' widths. Of the heat in those grains, tunnelling aside, half is carried below 64 cm⁻¹ and nine tenths below 131, and the lowest three branches carry 48%. With tunnelling, the conductivity within such a grain is 2.65 W/(m K) along a, 0.53 along b and 0.50 along c. Tunnelling isn't calculated again for the mean values without four-phonon scattering and with one isotope of each element, but is held at 0.21 W/(m K).", "By the fitted force constants, the lowest optical mode at Γ is 28 cm⁻¹, moving the atoms mostly along a, with 69% of its kinetic energy on Pt and 21% on S (11% on S1 and 10% on S2); and the lowest mode of the waves that double the cell, at q = (0, 0, 1/2), is 20 cm⁻¹, moving the atoms mostly along a, with 66% of its kinetic energy on Pt, 21% on S (11% on S1 and 10% on S2) and 13% on Na. Under 40 cm⁻¹ the fit can be off by tens of cm⁻¹, and can hide a weak instability. A mode can be low because its atoms are heavy, so these shares needn't show which atom is held most loosely.", "At 600 K its phonons are strongly damped. Heat then also shifts their frequencies, which is left out, and can change the value by a third or more.", "A separate calculation of its harmonic spectrum, by frozen waves, found no imaginary mode at its own wavevectors."]}, "run_times": {"this_property": ["Drawing of randomly displaced supercells: 1 s on 4 vCPUs (AMD EPYC).", "r²SCAN single point, 120 runs: from 6 s (50 atoms, 6 k-points) to 26 s (50 atoms, 30 k-points) on 16 vCPUs, summing to 21 min.", "r²SCAN single point, 26 runs (30 atoms): from 13 s to 21 s (both of those: 12 k-points) on 4 vCPUs (AMD EPYC), summing to 7.5 min.", "r²SCAN DFPT permittivity and Born charges with their ground state (10 atoms, 80 k-points, further k-points of its own for the field's response): 24 s on 16 vCPUs (AMD EPYC).", "phono3py and FourPhonon, phonon Boltzmann transport with three-phonon scattering and randomly sampled four-phonon processes, after a fit of force constants to given forces (10 atoms, 850 three-phonon q-points): 3.9 min on 16 vCPUs (AMD EPYC).", "Together these used 7.3 vCPU-hours."]}}